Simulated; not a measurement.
{"formula": "BaFeN3", "space_group": "Cmcm", "property": "effective masses", "method": {"name": "r²SCAN without spin–orbit coupling or phonons, as the bare bands' conductivity masses, averaged over each edge's carriers at 300 K", "program": "The DFT code and BoltzTraP2 26.3.1", "known_error": "We have no test on magnets, whose masses depend strongly on the functional."}, "notes": ["A carrier's mass is the harmonic mean over directions.", "The distance to the next band is the least at one k-point, among the states within 0.1 eV of the edge.", "The moments are held in their order, which a real crystal may have lost at 300 K. Another order, even of nearly the same energy, can halve or double a heavy mass.", "Coordinates of k are in the reciprocal axes of the conventional cell.", "The remaining notes are on the crystal's structure and ground state.", "r²SCAN can choose the wrong magnetic order, or give one to a crystal that really has none."], "caution": "Some of these results are doubtful; see the notes after them.", "structure": {"cell": {"a": 4.163, "b": 12.613, "c": 5.78}, "sites": [["Ba", "4c", 0, 0.3789, 0.25], ["Fe", "4c", 0, 0.0868, 0.25], ["N", "4a", 0, 0, 0], ["N", "8g", 0.1478, 0.6785, 0.25]], "relaxed_in": "r²SCAN", "starting_structure": "a calculated one from the Alexandria database"}, "values": {"electron_mass_mₑ": 1.2, "electron_masses_by_direction_mₑ": {"along a": 0.54, "along c": 2.0, "along b": 12}, "electron_density_of_states_mass_mₑ": 2.0, "effective_density_of_conduction_states_at_300_K_per_cm3": 7.2e+19, "conduction_bottom_at": "Γ", "distance_to_the_next_conduction_band_of_its_spin_eV": 0.41, "hole_mass_mₑ": 2.9, "hole_masses_by_direction_mₑ": {"along a": 1.9, "along c": 2.1, "along b": 23}, "hole_density_of_states_mass_mₑ": 5.8, "effective_density_of_valence_states_at_300_K_per_cm3": 3.5e+20, "valence_top_at": "near k = (0.25, 1, 0)", "distance_to_the_next_valence_band_of_its_spin_eV": 0.77}, "ground_state": {"method": "r²SCAN", "program": "dft", "energy_above_hull_meV_per_atom": 0, "magnetic_order": "antiferromagnetic"}, "notes_on_the_results": {"notes": ["HSE06 puts the conduction bottom at zone-boundary point k = (0, 1, 0), so the electrons' masses may differ from these.", "HSE06 puts the valence top near k = (0.33, 0, 0), so the holes' masses may differ from these.", "The gap of these bands, 0.43 eV, is well under HSE06's, 1.66, but HSE06 can overstate the gaps of such compounds, so either may be the nearer.", "The real crystal may be a metal, without these band edges.", "The remaining notes are on the crystal's structure and ground state.", "Without a U, the gap in r²SCAN of a compound with moments on an open d shell can be several times too narrow."]}, "run_times": {"this_property": ["r²SCAN single point with band energies, 5 runs (10 atoms, 320 k-points, spin-polarised): from 18 s (bands at 70 k-points) to 32 s (bands at 320 k-points) on 16 vCPUs (AMD EPYC), summing to 2.1 min.", "r²SCAN single point with band energies (10 atoms, 320 k-points, bands at 1 k-point, spin-polarised): 41 s on 4 vCPUs (AMD EPYC).", "BoltzTraP2, band interpolation and Boltzmann transport (10 atoms, 6 bands, 559 irreducible k-points): 8 s on 4 vCPUs (AMD EPYC).", "Together these used 37 vCPU-minutes."]}}